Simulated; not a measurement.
{"material": "amorphous SiO₂/largely crystalline HfO₂ with an oxide layer of Sr, at 10.9×10¹⁴ cations/cm²", "family": "thinner and thicker dipole layers between amorphous silica and largely crystalline hafnia", "design": {"dopant": "Sr", "codopant": null, "share": 50, "cations": 12}, "added_cations_1e14_per_cm2": {"Sr": 10.88}, "method": "Learned potentials made this structure. NEP89 quenched the two films, and PET-MAD relaxed them, and then, with every mass set to 25 u, melted the middle of the stack at 5000 K, held it at 3200 K for 4.5 ps, cooled it to 1400 K in 9 ps and then to 100 K, and relaxed it. r²SCAN at 500 eV (PAW, Γ point, dipole correction) then relaxed it for up to 12 steps, towards 0.12 eV/Å. Atoms tagged 0 stayed where the potentials put them, and those tagged 2 moved as one body. The undoped stacks' and crystalline oxides' values were calculated beforehand in the DFT code, with the same PAW files. A threshold shift is the vacuum step of a blank, which is the same stack with a layer of HfO₂, less this stack's. The blank's layer has as many cations as this one. What HSE06 adds to the blank is taken from a blank with eight. No cell was tested for whether bonds still join the silica to the hafnia.", "check_against_measurements": "At this dose the method failed its check. With La, Al and Y, mean shifts from the blank were 0.37 V off, where predicting no shift gives 0.29, though the three came out in the measured order. From the stack with no layer, which wasn't the check's zero, they were 0.20 V off. The measured values were interpolated or scaled from other doses, and the other elements and quantities are unchecked at this one. Measured with Sr alone, in other stacks: the most negative of five caps of unknown dose (Kirsch et al., Applied Physics Letters, 2008), whose shifts were 0.25 to 0.6 V in size (Sivasubramani et al., VLSI Symposium 2007).", "limits": "There is no silicon channel, gate metal or fixed charge, and the layer was put at the interface by hand. The potentials have no explicit long-range electrostatics. PET-MAD's energies favour large dipoles more than r²SCAN's do, so it probably exaggerates differences between layers. The slab's free faces can set its gap. The melt's height is fixed by an assumed volume for each oxide, which the added thickness mostly repeats.", "note": "This is one small glass. Its step scatters from glass to glass by 0.6 to 1.2 V, depending on the layer, so only the mean of many is a prediction. A state's shares are as the DFT code divides it among the atoms, and another division would give other shares.", "zero_of_the_shifts": "The blank only adds HfO₂ to HfO₂, which should shift nothing, yet its vacuum step lies 0.41 ± 0.05 V from that of the stack with no layer, for an unknown cause. So the zero of these shifts is unsure by about that much, and those from the blank were mostly more negative than the measured ones.", "threshold_shift_of_all_cells_V": {"mean": -1.608, "standard_error": 0.092, "cells": 128, "mean_from_the_stack_with_no_layer": -1.198}, "r2SCAN": {"vacuum_step_hafnia_less_silica_eV": 1.265, "slab_gap_eV": 2.72, "highest_filled_state_shares": {"O": 0.95, "Si": 0.0, "Hf": 0.05, "Sr": 0.0}, "lowest_empty_state_shares": {"O": 0.61, "Si": 0.38, "Hf": 0.0, "Sr": 0.02}, "threshold_shift_V": -2.277, "largest_force_left_eV_per_angstrom": 0.082, "dopants": {"Sr": {"effective_coordination_number": 5.29, "oxygen_bond_angstrom": 2.506, "share_of_its_oxygens_on_Si": 0.49, "share_of_its_oxygens_on_Hf": 0.51}}, "Si_O_Si_bridges": 42, "oxygens_on_one_Si": 12, "O_O_bonds": 0}, "structure_from_the_learned_potentials": {"cell_angstrom": [10.5, 10.5, 30.0], "elements": "O O Si O O O O O O Si Si O Si Si Si O O O Si O O O Si O O O Si Si O O Si O O O Si O Si O O Si O O O O O Si O Si O Si Si O O Si Si Si O O O O O Si O O O O Si Si O O O O Hf O O Hf Hf O O Hf O O O Hf O O O O O O O O O Hf O O O Hf Hf O O Hf O Hf O O Hf O Hf O Hf O O O Hf O Hf Hf O O O O O Hf Hf O Hf Hf Hf Hf O O O O O O Hf O O O O Hf O O Sr O Sr O O O O O Sr O Sr O Sr Sr O Sr Sr Sr Sr O O Sr O Sr", "tags": "011110111000001011111011111000010110111000100010011000110110111011010101211221211111222112112222112221111222212121111222221121121111112211222222111111111111111111111111", "positions_angstrom": [[4.499, 5.243, 7.858], [1.809, 2.394, 9.562], [4.526, 0.741, 13.944], [10.175, 4.422, 14.048], [3.563, 8.562, 11.769], [5.368, 9.921, 7.688], [8.999, 6.799, 13.099], [9.502, 0.845, 13.312], [9.951, 3.526, 9.368], [0.792, 3.009, 8.509], [7.914, 2.068, 6.234], [8.447, 5.785, 8.368], [2.76, 0.124, 5.494], [0.438, 2.083, 5.724], [9.281, 5.065, 9.608], [2.792, 8.955, 5.081], [2.279, 3.289, 11.972], [10.408, 6.174, 9.977], [2.02, 9.29, 14.531], [8.297, 4.835, 10.824], [1.249, 8.382, 10.591], [0.823, 3.657, 5.339], [4.697, 8.528, 10.554], [6.108, 0.899, 9.723], [9.203, 9.119, 14.646], [6.882, 8.029, 14.111], [2.578, 2.028, 10.925], [3.788, 9.513, 7.882], [1.086, 4.467, 7.79], [6.609, 2.054, 5.229], [2.963, 7.455, 5.912], [4.856, 7.046, 9.829], [4.731, 3.863, 5.604], [4.892, 0.468, 12.322], [3.89, 5.872, 9.215], [4.02, 1.155, 5.076], [3.084, 4.779, 11.825], [4.116, 5.155, 12.987], [6.125, 8.681, 11.223], [8.201, 5.135, 6.911], [9.337, 1.757, 5.481], [6.716, 5.608, 6.342], [2.138, 0.496, 11.338], [8.079, 3.522, 6.938], [2.84, 0.066, 7.113], [6.01, 0.874, 8.104], [3.908, 4.753, 10.396], [5.057, 2.26, 5.762], [9.622, 5.495, 6.14], [9.856, 0.164, 14.697], [5.507, 1.504, 11.135], [3.342, 8.028, 7.389], [1.396, 0.926, 5.034], [5.08, 5.308, 6.329], [1.341, 6.752, 10.375], [8.951, 5.406, 14.09], [7.493, 1.018, 7.425], [1.919, 5.939, 11.679], [3.75, 2.092, 14.252], [1.676, 6.366, 5.928], [2.381, 6.445, 9.169], [8.423, 7.745, 14.32], [9.459, 1.049, 15.992], [4.261, 6.503, 5.531], [3.796, 9.473, 9.523], [7.557, 4.685, 13.767], [0.707, 5.04, 6.278], [2.113, 9.351, 11.582], [0.707, 1.94, 7.306], [1.43, 9.159, 13.028], [5.08, 1.998, 7.375], [8.806, 6.537, 15.451], [9.007, 4.773, 23.427], [7.222, 10.224, 19.4], [5.438, 2.315, 20.791], [3.756, 2.186, 24.533], [7.256, 2.187, 24.535], [5.529, 2.748, 17.062], [5.505, 6.135, 24.908], [2.032, 8.98, 19.745], [1.731, 9.402, 17.674], [2.04, 7.452, 21.07], [5.636, 9.084, 17.603], [8.989, 9.104, 19.566], [0.252, 8.909, 23.151], [9.008, 3.331, 24.957], [3.755, 8.908, 23.148], [7.647, 7.614, 19.504], [3.748, 4.858, 19.121], [3.759, 6.187, 22.949], [0.933, 10.358, 15.161], [7.212, 2.273, 19.011], [7.25, 8.907, 23.15], [9.0, 10.021, 23.434], [7.253, 6.189, 22.949], [9.001, 0.887, 24.907], [2.084, 4.986, 21.367], [0.49, 6.1, 20.783], [5.503, 10.025, 23.437], [7.26, 3.658, 23.141], [2.005, 3.328, 24.95], [0.221, 1.316, 20.883], [5.512, 10.297, 21.309], [5.461, 3.413, 18.935], [9.0, 5.394, 21.138], [0.256, 6.189, 22.948], [5.508, 4.775, 23.426], [5.504, 0.89, 24.914], [0.252, 7.432, 24.537], [8.989, 10.176, 21.316], [3.754, 7.433, 24.537], [0.29, 10.328, 19.502], [9.0, 8.577, 24.962], [5.444, 4.957, 21.318], [0.419, 0.503, 17.534], [0.072, 7.722, 19.5], [7.036, 6.111, 20.773], [0.254, 2.185, 24.531], [2.003, 6.133, 24.904], [3.758, 3.657, 23.139], [2.004, 0.886, 24.904], [0.252, 0.938, 22.948], [3.742, 10.23, 19.45], [7.213, 1.22, 20.799], [7.25, 7.432, 24.538], [0.654, 4.97, 19.127], [1.972, 3.403, 18.518], [2.003, 10.02, 23.432], [5.428, 9.02, 19.62], [3.743, 6.168, 20.757], [2.026, 10.292, 21.337], [8.991, 2.286, 21.016], [1.923, 2.342, 20.741], [9.274, 9.423, 17.588], [3.761, 0.938, 22.95], [2.003, 8.576, 24.96], [3.674, 1.269, 20.814], [1.865, 1.761, 16.963], [7.251, 0.938, 22.951], [0.256, 3.658, 23.137], [5.501, 8.58, 24.966], [2.007, 4.772, 23.426], [9.004, 6.135, 24.906], [5.506, 3.333, 24.952], [3.336, 6.359, 17.226], [5.146, 6.032, 15.853], [4.457, 7.414, 14.118], [5.906, 0.569, 14.751], [2.173, 7.888, 15.269], [6.786, 5.091, 18.981], [3.53, 9.963, 14.456], [5.478, 7.442, 20.906], [6.819, 6.981, 17.184], [4.144, 2.178, 10.621], [8.935, 2.974, 12.212], [3.682, 2.273, 18.924], [6.64, 6.128, 11.736], [8.977, 3.833, 19.143], [6.729, 2.164, 11.892], [7.186, 0.657, 17.093], [1.591, 3.088, 14.947], [0.239, 7.532, 17.005], [5.465, 3.828, 14.918], [3.655, 7.69, 19.212], [0.171, 2.188, 18.747], [7.254, 10.199, 12.825], [2.033, 4.431, 16.813], [3.915, 0.569, 17.119]]}, "structure_after_r2SCAN": {"cell_angstrom": [10.5, 10.5, 30.0], "elements": "O O Si O O O O O O Si Si O Si Si Si O O O Si O O O Si O O O Si Si O O Si O O O Si O Si O O Si O O O O O Si O Si O Si Si O O Si Si Si O O O O O Si O O O O Si Si O O O O Hf O O Hf Hf O O Hf O O O Hf O O O O O O O O O Hf O O O Hf Hf O O Hf O Hf O O Hf O Hf O Hf O O O Hf O Hf Hf O O O O O Hf Hf O Hf Hf Hf Hf O O O O O O Hf O O O O Hf O O Sr O Sr O O O O O Sr O Sr O Sr Sr O Sr Sr Sr Sr O O Sr O Sr", "tags": "011110111000001011111011111000010110111000100010011000110110111011010101211221211111222112112222112221111222212121111222221121121111112211222222111111111111111111111111", "positions_angstrom": [[4.499, 5.243, 7.858], [1.77, 2.364, 9.567], [4.426, 0.69, 13.936], [10.108, 4.386, 14.116], [3.507, 8.543, 11.758], [5.368, 9.921, 7.688], [8.989, 6.756, 13.137], [9.384, 0.823, 13.307], [9.934, 3.526, 9.332], [0.792, 3.009, 8.509], [7.914, 2.068, 6.234], [8.447, 5.785, 8.368], [2.76, 0.124, 5.494], [0.438, 2.083, 5.724], [9.252, 5.048, 9.62], [2.792, 8.955, 5.081], [2.249, 3.272, 11.961], [10.38, 6.154, 9.974], [1.88, 9.248, 14.52], [8.254, 4.82, 10.82], [1.215, 8.362, 10.554], [0.823, 3.657, 5.339], [4.646, 8.511, 10.554], [6.088, 0.912, 9.716], [8.994, 9.126, 14.628], [6.779, 7.901, 13.959], [2.537, 1.996, 10.935], [3.788, 9.513, 7.882], [1.086, 4.467, 7.79], [6.609, 2.054, 5.229], [2.963, 7.455, 5.912], [4.797, 7.019, 9.848], [4.731, 3.863, 5.604], [4.816, 0.432, 12.306], [3.851, 5.851, 9.214], [4.02, 1.155, 5.076], [3.057, 4.751, 11.8], [4.116, 5.148, 12.926], [6.088, 8.685, 11.173], [8.201, 5.135, 6.911], [9.337, 1.757, 5.481], [6.716, 5.608, 6.342], [2.078, 0.463, 11.331], [8.079, 3.522, 6.938], [2.84, 0.066, 7.113], [6.01, 0.874, 8.104], [3.831, 4.696, 10.346], [5.057, 2.26, 5.762], [9.622, 5.495, 6.14], [9.709, 0.148, 14.705], [5.449, 1.474, 11.143], [3.342, 8.028, 7.389], [1.396, 0.926, 5.034], [5.08, 5.308, 6.329], [1.314, 6.734, 10.361], [8.892, 5.378, 14.14], [7.493, 1.018, 7.425], [1.899, 5.918, 11.654], [3.68, 2.062, 14.215], [1.676, 6.366, 5.928], [2.345, 6.434, 9.139], [8.314, 7.7, 14.311], [9.305, 1.036, 15.985], [4.261, 6.503, 5.531], [3.77, 9.464, 9.509], [7.506, 4.656, 13.776], [0.707, 5.04, 6.278], [2.051, 9.32, 11.583], [0.707, 1.94, 7.306], [1.326, 9.101, 12.999], [5.08, 1.998, 7.375], [8.673, 6.517, 15.476], [8.825, 4.776, 23.449], [7.048, 10.196, 19.407], [5.258, 2.298, 20.802], [3.574, 2.189, 24.554], [7.074, 2.19, 24.556], [5.367, 2.7, 17.063], [5.323, 6.138, 24.929], [1.845, 8.962, 19.792], [1.561, 9.39, 17.686], [1.86, 7.456, 21.116], [5.464, 9.025, 17.621], [8.814, 9.1, 19.582], [0.07, 8.912, 23.173], [8.826, 3.333, 24.978], [3.573, 8.911, 23.17], [7.521, 7.575, 19.546], [3.572, 4.82, 19.146], [3.578, 6.19, 22.971], [0.774, 10.295, 15.134], [7.035, 2.246, 19.029], [7.068, 8.91, 23.171], [8.818, 10.024, 23.456], [7.072, 6.191, 22.971], [8.819, 0.89, 24.928], [1.902, 4.985, 21.374], [0.309, 6.095, 20.813], [5.321, 10.028, 23.459], [7.078, 3.661, 23.162], [1.823, 3.331, 24.972], [0.045, 1.305, 20.919], [5.338, 10.285, 21.319], [5.286, 3.377, 18.958], [8.826, 5.378, 21.154], [0.074, 6.192, 22.969], [5.326, 4.778, 23.447], [5.322, 0.893, 24.935], [0.07, 7.435, 24.559], [8.814, 10.165, 21.328], [3.572, 7.436, 24.559], [0.11, 10.323, 19.514], [8.818, 8.579, 24.983], [5.264, 4.95, 21.329], [0.247, 0.489, 17.555], [-0.09, 7.722, 19.532], [6.862, 6.089, 20.806], [0.072, 2.188, 24.553], [1.821, 6.136, 24.925], [3.576, 3.66, 23.161], [1.822, 0.889, 24.926], [0.07, 0.941, 22.97], [3.564, 10.206, 19.472], [7.037, 1.196, 20.826], [7.068, 7.435, 24.56], [0.485, 4.981, 19.131], [1.804, 3.392, 18.548], [1.821, 10.023, 23.454], [5.242, 9.001, 19.658], [3.56, 6.149, 20.79], [1.841, 10.298, 21.351], [8.812, 2.27, 21.028], [1.743, 2.339, 20.735], [9.117, 9.392, 17.585], [3.579, 0.941, 22.972], [1.821, 8.579, 24.982], [3.492, 1.256, 20.838], [1.697, 1.728, 16.953], [7.069, 0.941, 22.972], [0.074, 3.661, 23.159], [5.319, 8.582, 24.988], [1.825, 4.775, 23.447], [8.822, 6.138, 24.927], [5.324, 3.335, 24.974], [3.228, 6.325, 17.269], [5.043, 5.994, 15.857], [4.336, 7.377, 14.168], [5.797, 0.456, 14.736], [2.037, 7.852, 15.263], [6.594, 5.076, 18.988], [3.381, 9.942, 14.422], [5.31, 7.428, 20.912], [6.694, 6.939, 17.262], [4.093, 2.129, 10.592], [8.839, 2.973, 12.281], [3.506, 2.239, 18.923], [6.609, 6.122, 11.825], [8.801, 3.811, 19.175], [6.646, 2.153, 11.916], [7.034, 0.626, 17.12], [1.525, 3.076, 14.99], [0.123, 7.488, 17.081], [5.385, 3.797, 14.95], [3.46, 7.663, 19.245], [-0.002, 2.182, 18.736], [7.167, 10.151, 12.834], [1.891, 4.429, 16.835], [3.728, 0.508, 17.155]]}, "run_times": ["melt and quench of 2 cells with the learned potential PET-MAD, 64 runs (168 atoms): 3,206 to 5,577 s each on 4 vCPUs (AMD EPYC, Intel Xeon).", "r²SCAN relaxation, 128 runs (168 atoms): 98 to 1,326 s each on 16 vCPUs (AMD EPYC, Intel Xeon).", "HSE06 single point, 4 runs (168 atoms): 426 to 1,154 s each on 16 vCPUs (AMD EPYC, Intel Xeon)."]}